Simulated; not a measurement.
{"formula": "PtAgAu2", "space_group": "Cmmm", "property": "electric field gradients and quadrupole couplings", "method": {"name": "r²SCAN", "program": "dft", "known_error": "These runs use's own PAW data, which differ from the ground state's."}, "notes": ["The gradients are for atoms at rest. Vzz is the tensor's principal value of largest size. A coupling is the size of eQVzz/h, for the isotope's tabulated quadrupole moment Q (Stone, IAEA, INDC(NDS)-0833, 2021).", "Spin–orbit coupling is left out, which can move the gradients at and beside Pt and Au. In our tests it moved some heavy elements' by next to nothing, and Bi's in Bi₂Se₃ by over half.", "We haven't compared a gradient at Pt with measurement, so the known error doesn't cover it."], "caution": "Some of these results are doubtful; see the notes after them.", "structure": {"cell": {"a": 5.871, "b": 7.807, "c": 2.927}, "sites": [["Pt", "2a", 0, 0, 0], ["Ag", "2b", 0.5, 0, 0], ["Au", "4f", 0.25, 0.25, 0.5]], "relaxed_in": "r²SCAN", "starting_structure": "a calculated one from the Alexandria database"}, "values": {"sites": {"Pt": {"Vzz_1e21_V_per_m2": -6.2, "asymmetry": 0.28}, "Ag": {"Vzz_1e21_V_per_m2": -3.43, "asymmetry": 0.87}, "Au": {"Vzz_1e21_V_per_m2": 11.3, "asymmetry": 0.83, "Vzz_axis": "at 33° to its shortest bond (to Ag)", "isotope": "197Au", "quadrupole_coupling_size_MHz": 150, "highest_NQR_line_MHz": 83.1}}}, "ground_state": {"method": "r²SCAN", "program": "dft", "energy_above_hull_meV_per_atom": 5, "magnetic_order": "none"}, "notes_on_the_results": {"notes": ["By Löwdin's projections in the DFT code, Au's d orbitals hold 9.75 electrons, and dxy + dx²−y² − (dxz + dyz)/2 − dz² is −0.03, with z along the axis of Vzz. These counts move charge from anions to cations, so they compare only between sites with like neighbours, and to about 0.03 electron. A positive imbalance makes Vzz more positive, but uneven p orbitals, which aren't counted, often outweigh it.", "The gradient at Pt is what is left of large parts that cancel.", "The gradient at Au is less sure than the known error says. Those of linear gold(I) were 11 to 38% too small, and those of square-planar gold(III) up to 1.9 mm/s off, most of all where the measured one is near zero.", "At Pt and Ag, a coarser mesh of k-points may change the gradient by up to a quarter, or by 0.04 × 10²¹ V/m² where it is small.", "Where the asymmetry is near 1, Vzz's sign and axis say little."]}, "run_times": {"this_property": ["r²SCAN single point with electric field gradients (4 atoms, 15,162 k-points): 24 s on 16 vCPUs (Intel Xeon).", "r²SCAN single point with electric field gradients on a coarser k-mesh as a check (4 atoms, 5,880 k-points): 93 s on 4 vCPUs (Intel Xeon).", "r²SCAN single point (4 atoms, 3,146 k-points): 35 s on 4 vCPUs (AMD EPYC).", "Together these used 15 vCPU-minutes."]}}